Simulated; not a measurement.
{"formula": "Cu3N", "space_group": "Pm-3m", "property": "point defect", "of": {"defect": "interstitial H"}, "method": {"name": "r²SCAN supercell at one k-point, searched from several starting structures in PBEsol, corrected for its size, and set against HSE06's band edges", "program": "VASP 6.6.1, with our DFT code for the band edges and the permittivity, and pydefect 0.10.1 for the correction", "known_error": "Hydrogen's levels were 0.07 eV from measured ones on average in eight semiconductors; formation energies were 0.5 eV off for Schottky and Frenkel pairs, nearly all in halides, and a like calculation of neutral oxygen vacancies was 0.8 eV off."}, "notes": ["Charges from +1 to −1 were calculated, in a supercell of 64 atoms whose images lie 10.7 Å apart. There, at one mean-value k-point, away from Γ, VASP relaxed ten defect structures with PBEsol, and then, with r²SCAN, the best at each charge that the defect held. A relaxation stops, often at its first step in the second functional, once it is predicted to gain under 4 meV more in the first or 8 meV in the second, and that gain is counted. One that runs out of steps may have up to 50 meV left. The size correction (after Kumagai and Oba) uses a static permittivity of 12.9.", "Aligned by the mean electrostatic potential, HSE06's valence-band top lies 0.70 eV below r²SCAN's, and its conduction-band bottom 0.09 eV below r²SCAN's, whose gap is 0.25 eV with the supercell's settings. Unless it is said below, a deep level stays put while those edges move, so its depth changes by that edge's shift.", "H₂ is taken as no richer than at 1000 K and 1 bar, and all else is at 0 K.", "Only the nearest neighbours are listed, so longer bonds may be left out."], "caution": "Some of these results are doubtful; see the notes after them.", "structure": {"cell": {"a": 3.788}, "sites": [["Cu", "3c", 0, 0.5, 0.5], ["N", "1b", 0.5, 0.5, 0.5]], "relaxed_in": "r²SCAN", "starting_structure": "a measured one from the Crystallography Open Database"}, "values": {"host_band_gap_eV": 0.87, "stable_charges": [1, -1], "further_charges_may_be_stable": true, "transition_levels": [{"charges": "+1/-1", "above_valence_band_eV": null, "below_conduction_band_eV": null}], "formation_energy_with_fermi_level_at_valence_band_top_eV": {"+1": 1.81, "-1": 2.72}, "formation_energy_with_fermi_level_in_mid_gap_eV": null, "growth_for_these_energies": {"favours_the_defect": "most", "chemical_potentials_from_elements_at_0_K_eV": {"H": -0.71}, "in_equilibrium_with": ["H₂ gas at 1000 K and 1 bar"]}}, "ground_state": {"method": "r²SCAN", "program": "our DFT code", "energy_above_hull_meV_per_atom": 242, "magnetic_order": "none"}, "notes_on_the_results": {"notes": ["At a charge of −1 the electron has a wide orbital made of the band's own states, so that electron's energy is counted from the conduction-band bottom, and moves with it from r²SCAN to HSE06. It isn't clear whether one of its orbitals shifts with a band edge from r²SCAN to HSE06, which leaves its donor level (between 0.41 and 0.87 eV below the conduction-band bottom), its acceptor level (between 0.45 and 0.87 eV above the valence-band top) and its formation energy unsettled.", "At a charge of +1, it has 1 N at 1.06 Å. At a charge of −1, it has 4 Cu at 1.83 Å.", "At a charge of 0 the defect can capture an electron from the conduction-band bottom, which frees 0.46 eV. Its luminescence isn't settled, since its level (0/−1) turns on whether one of its orbitals moves with a band edge, which is in doubt, so these numbers are only for information. The atoms then move, by 0.6 amu^½ Å in mass-weighted distance, and give 0.02 eV to phonons, so the emission peaks at 0.45 eV. They relax too little within the cell for the phonons' energy to be told from noise, but by a classical estimate the band is 0.07 eV wide at half its height at 300 K. As it came, that energy is 51 meV, for a Huang–Rhys factor of 0.4, which is only for information. The two states' parabolas cross 2.7 eV up, which is the classical barrier to capture without light. Any error in HSE06's gap passes into these energies. This capture is at the level (0/−1), 0.40 eV above the valence-band top and 0.46 eV below the conduction-band bottom. That isn't among the levels above, since the state at a charge of 0 misses being stable by 0.05 eV where it comes nearest. In that state, with one unpaired electron and 55% of the atoms' spin on four Cu and one H, it has 4 Cu at 1.83 Å.", "These numbers aren't settled, and are only for information. With the Fermi level at the valence-band top, the formation energy came out at 2.31 eV at a charge of 0. Counted from the valence-band top, the runs put the level (+1/−1) at 0.45 eV. In mid-gap the formation energy came out at 2.25 eV.", "The remaining notes are on the crystal's structure and ground state.", "Learned potentials relaxed some other structures of this formula and put them higher, and DFT didn't calculate them, so one may still be lower.", "In r²SCAN, a gap as narrow as this crystal's is often half the real one, or less."]}, "run_times": {"this_property": ["Our DFT code, r²SCAN single point (4 atoms, 256 k-points): 4 s on 4 vCPUs (AMD EPYC).", "Our DFT code, HSE06 single point with band energies (4 atoms, 256 k-points, bands at 1 k-point): 12 s on 16 vCPUs (AMD EPYC).", "Our DFT code, HSE06 single point (4 atoms, 256 k-points): 6 s on 16 vCPUs (AMD EPYC).", "Our DFT code, r²SCAN single point with band energies (4 atoms, 500 k-points, bands at 4 k-points): 5 s on 4 vCPUs (AMD EPYC).", "Our DFT code, r²SCAN DFPT Γ-point phonons, permittivity and Born charges with their ground state (4 atoms, 500 k-points, 5,324-point k-mesh for the density and further k-points of its own for the field's response): 89 s on 4 vCPUs (Intel Xeon).", "pydefect, finite-size charge corrections, 12 runs: 2 to 3 s each on 4 vCPUs (AMD EPYC), summing to 33 s.", "Its runs, timed or not, include those on the perfect crystal, and any on an element, but not those behind its hull of competing phases."]}}